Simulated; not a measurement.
{"material": "Ga(010) on KBr(110) (rock salt structure)", "family": "metal films on oxides and halides", "design": {"metal": "Ga(010)", "substrate": "KBr(110)"}, "interface": "Ga(010) on KBr(110) (rock salt structure)", "metal_structure": "α-gallium", "model": "A clean film on a clean face, at 0 K. It is strained to a common cell with at least six of its atoms to a layer, and never to a smaller one or a multiple of that, even where the two lattices match, so it usually meets the face at many different sites. The work of adhesion is the work to part them, or twice the metal's surface energy if that is less. The contact angle follows from it by the Young–Dupré equation.", "method": "r²SCAN+rVV10 with PAW at 450 eV, in the DFT code. The learned potential PET-MAD searched for the face's reconstruction and the film's placing, and DFT relaxed the lowest that it found, with the ceramic's lower half held and the film's outer layers rigid. There is no dipole correction. Each material's crystal and surface energy, and an insulator's band edges, were calculated once beforehand, and aren't among this design's timed runs.", "check_against_measurements": {"summary": "The work of adhesion was compared with published wetting, mostly read at second hand (Harding 1970, Ogino 1973, Li 1992, Gladkikh 2015, and others). Nearly all is of liquid drops, whose works were divided by 0.78, the median ratio of the liquids' measured tensions to the calculated surface energies. On 46 pairs, changes were 0.73 J/m² off, against 0.84 for predicting none, but changes of substrate alone were no better than predicting none, and Fe, Co and Ni on silica came out about 1 J/m² too low. So the least change is supported only for a change of metal. A single contact angle, fitted to all pairs, does better, at 0.60. Pairs that reacted in the laboratory were left out, though some are allowed here, such as Ti on MgO. The angle was not scored, and the height and the barrier are unchecked. Three pairs that were found later, on Y₂O₃ and BaTiO₃, were missed by 0.4 to 0.6 J/m², and leave those figures nearly as they are. Only 16 of the listed crystals were compared, so the rest are unchecked, as are films of Sb, Bi and compounds.", "properties": {"work of adhesion": {"bar": "missed, with an error in a change of 0.73 J/m² where at most 0.45 was allowed, and 73% of signs right where 80% were needed", "least_change_taken_as_resolved": "0.8 J/m²"}}, "failed": {"a work of adhesion's change between two substrates": "an error in a change of 0.68 J/m², against a bar of 0.45 and 0.60 for predicting no change"}}, "caution": "Some of these results are doubtful; see the notes after them.", "work_of_adhesion_J_per_m2": 0.37, "work_to_part_J_per_m2": 0.37, "work_to_part_before_sides_relax_J_per_m2": 0.42, "work_to_part_by_PET_MAD_J_per_m2": 0.26, "given_back_as_sides_relax_J_per_m2": {"film": 0.02, "ceramic": 0.03}, "contact_angle_degrees": 136, "metal_surface_energy_J_per_m2": 1.32, "ceramic_surface_energy_mean_of_both_faces_J_per_m2": 0.32, "first_layer_above_highest_ceramic_atom_angstrom": 2.5, "first_layer_to_nearest_ceramic_atom": {"Ga–Br": {"least_angstrom": 2.72, "mean_angstrom": 3.7, "film_atoms": 6, "film_atoms_near_the_least": 1, "near_means_within_angstrom": 0.35}, "Ga–K": {"least_angstrom": 3.55, "mean_angstrom": 3.89, "film_atoms": 6, "film_atoms_near_the_least": 4, "near_means_within_angstrom": 0.35}}, "in_the_top_angstrom_of_a_cell_of_the_bare_face": "1 Br and 1 K", "area_angstrom2": 60.4, "film_principal_strains": [0.0292, -0.0231], "angle_as_laid_between_film_shortest_in_plane_bond_and_face_shortest_repeat_degrees": 55.0, "k_mesh": [6, 2, 1], "electron_barrier_with_HSE06_edges_eV": 2.44, "ceramic_HSE06_gap_on_its_mesh_eV": 5.69, "barrier_range_over_the_middle_atoms_eV": 0.64, "barrier_definition": "The bulk's HSE06 conduction edge, lined up on the electrostatic potential at the slab's middle atoms, less the slab's r²SCAN+rVV10 Fermi level. The range is the span of those atoms' line-ups. That span is between single sites of a thin, relaxed slab, and isn't the mean's error. In 173 test designs the innermost atoms alone moved the mean by at most about 0.25 eV.", "bulk_HSE06_and_r2SCAN_edges_seconds_on_16_CPUs": 6, "crystals": ["KBr is indexed in Fm-3m, with a = 6.537 Å, as DFT relaxed it. It started from the Crystallography Open Database's entry 9008650, which PET-MAD relaxed first.", "Ga is indexed in Cmce, with a = 4.461 Å, b = 7.564 Å, c = 4.491 Å, as DFT relaxed it."], "structure_relaxed_by_PET_MAD": {"cell_angstrom": [[4.622, 0.0, 0.0], [0.0, 13.073, 0.0], [0.0, 0.0, 29.92]], "elements": ["Br", "Br", "K", "K", "Br", "Br", "K", "K", "Br", "Br", "K", "K", "Br", "Br", "K", "K", "Ga", "Ga", "Ga", "Ga", "Ga", "Ga", "Ga", "Ga", "Ga", "Ga", "Ga", "Ga", "Ga", "Ga", "Ga", "Ga", "Ga", "Ga", "Ga", "Ga", "Ga", "Ga", "Ga", "Ga", "Ga", "Ga", "Ga", "Ga", "Ga", "Ga", "Ga", "Ga", "Ga", "Ga", "Ga", "Ga"], "positions_angstrom": [[0.005, 3.266, 5.5], [0.005, 9.803, 5.5], [4.619, 13.068, 5.529], [4.619, 6.532, 5.529], [2.311, 0.0, 7.754], [2.311, 6.537, 7.754], [2.311, 3.268, 7.754], [2.311, 9.805, 7.754], [-0.003, 3.25, 10.129], [-0.019, 9.894, 10.142], [0.055, 0.036, 10.205], [-0.034, 6.567, 10.083], [2.509, 13.168, 12.818], [2.243, 6.593, 12.264], [2.306, 3.402, 12.42], [2.279, 9.795, 12.426], [3.301, 0.176, 15.405], [3.33, 4.617, 15.61], [3.343, 8.823, 15.628], [4.742, 2.476, 15.09], [4.77, 6.721, 15.022], [4.758, 10.956, 15.092], [0.879, 0.163, 16.828], [0.916, 4.478, 16.917], [0.925, 8.934, 16.926], [2.4, 2.335, 16.711], [2.28, 6.71, 16.806], [2.408, 11.083, 16.719], [3.071, 2.378, 19.213], [3.071, 6.736, 19.213], [3.071, 11.093, 19.213], [4.596, 0.199, 19.213], [4.596, 4.557, 19.213], [4.596, 8.914, 19.213], [0.76, 2.378, 20.638], [0.76, 6.736, 20.638], [0.76, 11.093, 20.638], [2.285, 0.199, 20.638], [2.285, 4.557, 20.638], [2.285, 8.914, 20.638], [3.071, 0.199, 22.995], [3.071, 4.557, 22.995], [3.071, 8.914, 22.995], [4.596, 2.378, 22.995], [4.596, 6.736, 22.995], [4.596, 11.093, 22.995], [0.76, 0.199, 24.42], [0.76, 4.557, 24.42], [0.76, 8.914, 24.42], [2.285, 2.378, 24.42], [2.285, 6.736, 24.42], [2.285, 11.093, 24.42]]}, "structure_relaxed_by_DFT": {"cell_angstrom": [[4.622, 0.0, 0.0], [0.0, 13.073, 0.0], [0.0, 0.0, 29.92]], "elements": ["Br", "Br", "K", "K", "Br", "Br", "K", "K", "Br", "Br", "K", "K", "Br", "Br", "K", "K", "Ga", "Ga", "Ga", "Ga", "Ga", "Ga", "Ga", "Ga", "Ga", "Ga", "Ga", "Ga", "Ga", "Ga", "Ga", "Ga", "Ga", "Ga", "Ga", "Ga", "Ga", "Ga", "Ga", "Ga", "Ga", "Ga", "Ga", "Ga", "Ga", "Ga", "Ga", "Ga", "Ga", "Ga", "Ga", "Ga"], "positions_angstrom": [[0.005, 3.266, 5.5], [0.005, 9.803, 5.5], [4.619, 13.068, 5.529], [4.619, 6.532, 5.529], [2.311, 0.0, 7.754], [2.311, 6.537, 7.754], [2.311, 3.268, 7.754], [2.311, 9.805, 7.754], [0.005, 3.254, 10.144], [-0.009, 9.895, 10.153], [0.07, 0.039, 10.219], [-0.025, 6.572, 10.077], [2.535, 13.165, 12.79], [2.265, 6.595, 12.274], [2.316, 3.397, 12.406], [2.293, 9.806, 12.419], [3.32, 0.164, 15.389], [3.38, 4.589, 15.651], [3.378, 8.836, 15.657], [4.764, 2.428, 15.05], [4.75, 6.717, 14.917], [4.769, 10.983, 15.047], [0.908, 0.174, 16.827], [0.968, 4.496, 16.918], [0.964, 8.926, 16.923], [2.389, 2.336, 16.692], [2.272, 6.713, 16.76], [2.388, 11.082, 16.701], [3.061, 2.372, 19.2], [3.061, 6.73, 19.2], [3.061, 11.088, 19.2], [4.586, 0.193, 19.2], [4.586, 4.551, 19.2], [4.586, 8.909, 19.2], [0.75, 2.372, 20.625], [0.75, 6.73, 20.625], [0.75, 11.088, 20.625], [2.275, 0.193, 20.625], [2.275, 4.551, 20.625], [2.275, 8.909, 20.625], [3.061, 0.193, 22.982], [3.061, 4.551, 22.982], [3.061, 8.909, 22.982], [4.586, 2.372, 22.982], [4.586, 6.73, 22.982], [4.586, 11.088, 22.982], [0.75, 0.193, 24.407], [0.75, 4.551, 24.407], [0.75, 8.909, 24.407], [2.275, 2.372, 24.407], [2.275, 6.73, 24.407], [2.275, 11.088, 24.407]]}, "notes_on_the_results": {"warnings": ["The ceramic's top, from which the height is taken, is at its highest Br, and 0.39 Å above the bare face's. Of the atoms in its outer 1 Å, 1 of 2 Br has risen by 0.39 Å, 1 of 2 K has risen by 0.10 Å and 1 of 2 Br has sunk by 0.11 Å. The rest have kept their heights within 0.1 Å.", "Ga(010) is a costly face of α-Ga (1.32 J/m², against 0.75 for (100) by the same method), so it overstates how strongly gallium can hold."]}, "run_times": ["search of a film's placings with PET-MAD (52 atoms): 38 s on 16 vCPUs (AMD EPYC).", "r²SCAN+rVV10 relaxation of a slab, 5 runs (16 to 52 atoms): 18 to 67 s each on 16 vCPUs (AMD EPYC).", "r²SCAN+rVV10 levels of a slab (52 atoms): 41 s on 16 vCPUs (Intel Xeon)."]}